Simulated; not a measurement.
{"formula": "Ti2V4C3S3", "space_group": "C2/c", "property": "relaxed structure and formation energy", "method": {"name": "r²SCAN", "program": "dft", "known_error": "On magnetic metals in our tests, it missed measured formation enthalpies by 0.08 eV per atom and volumes by 2% on average. Its competing phases and elements may have used any of our builds. Put on one zero, their energies agreed within 0.13 meV per atom in nine of ten, but about one magnetic run in fifty ended in another state."}, "notes": ["A learned potential took the relaxation's first steps, and DFT finished it. No distortion of lower symmetry was looked for, except any that an order of spins or orbitals brings, so the crystal may be unstable against one.", "The hull is built from a list of measured and predicted phases of these elements, in the same method. Most of those were relaxed by a learned potential and then loosely by DFT, which in a few left the potential's cell as it was.", "In our tests the cohesive energies of 22 transition metals missed by 0.4 eV per atom on average, and a compound carries its elements' errors in proportion.", "The states at the Fermi level are averaged over about 0.1 eV.", "A label such as V1 counts that element's sites, in the structure's order.", "Our list of phases has no other structure of this formula, so none was compared."], "caution": "Some of these results are doubtful; see the notes after them.", "values": {"formation_energy_eV_per_atom": -1.049, "energy_above_hull_meV_per_atom": 68, "cohesive_energy_eV_per_atom": 6.03, "band_gap_eV": 0.0, "states_at_fermi_level_per_eV_per_atom": 0.42, "unenhanced_sommerfeld_coefficient_mJ_per_K2_per_mol_of_atoms": 0.99, "density_g_per_cm3": 5.1, "volume_Å3_per_atom": 11.7, "magnetic_order": "antiferromagnetic", "kind_of_order_is_decided_in_this_method": false, "net_moment_μB_per_formula_unit": 0.0, "dimensions_of_bonding": 3, "is_polar": false, "nearest_neighbours_Å": {"V–C": 2.07, "Ti–C": 2.12, "Ti–S": 2.47}, "neighbours": {"Ti": "3 C (1 at 2.12 and 2 at 2.13 Å), 3 S (1 at 2.47 and 2 at 2.48 Å), 8 V (2 at 2.78 and 6 at 3.15 to 3.18 Å) and 2 Ti at 2.85 and 3.22 Å [TiC₃S₃ octahedron, angles 82 to 96°]", "V1 and V2": "3 C at 2.07 to 2.09 Å, 3 S at 2.48 Å, 5 V (2 at 2.69 to 2.70 and 3 at 3.15 to 3.18 Å) and 4 Ti (1 at 2.78 and 3 at 3.15 to 3.18 Å) [VC₃S₃ octahedron, angles 78 to 99°]", "C1 and C2": "4 V at 2.07 to 2.09 Å and 2 Ti at 2.12 to 2.13 Å", "S1 and S2": "4 V at 2.48 Å and 2 Ti at 2.47 to 2.48 Å"}, "lowest_mixture_of_other_formulas": [{"formula": "VS", "space_group": "P6_3/mmc", "share_of_atoms": 0.333, "formation_energy_eV_per_atom": -1.319, "structure_is_from": "the Materials Project"}, {"formula": "Ti2CS", "space_group": "P6_3/mmc", "share_of_atoms": 0.333, "formation_energy_eV_per_atom": -1.427, "structure_is_from": "the Materials Project"}, {"formula": "V6C5", "space_group": "P3_112", "share_of_atoms": 0.306, "formation_energy_eV_per_atom": -0.662, "structure_is_from": "the Materials Project"}, {"formula": "C", "share_of_atoms": 0.028}], "energy_above_that_mixture_meV_per_atom": 68}, "structure": {"cell": {"a": 9.486, "b": 5.481, "c": 11.255, "beta": 106.27}, "sites": [["Ti", "8f", 0.0503, 0.0833, 0.8991], ["V", "8f", 0.1145, 0.4185, 0.0922], ["V", "8f", 0.2183, 0.4159, 0.4077], ["C", "4c", 0.25, 0.25, 0], ["C", "8f", 0.0831, 0.2503, 0.5], ["S", "4e", 0, 0.5737, 0.25], ["S", "8f", 0.1715, 0.0886, 0.2497]], "relaxed_in": "r²SCAN", "before_relaxation": {"source": "a calculated one from the Open Quantum Materials Database", "space_group": "C2/c", "cell": {"a": 9.445, "b": 5.457, "c": 11.302, "beta": 106.13}, "sites": [["Ti", "8f", 0.0494, 0.0828, 0.8982], ["V", "8f", 0.1144, 0.4166, 0.092], ["V", "8f", 0.2193, 0.4169, 0.408], ["C", "4c", 0.25, 0.25, 0], ["C", "8f", 0.084, 0.2528, 0.5], ["S", "4e", 0, 0.5722, 0.25], ["S", "8f", 0.1722, 0.0889, 0.2498]]}}, "notes_on_the_results": {"notes": ["Through its 3 C and 3 S, Ti shares a face with 1 Ti, edges with 1 Ti and 8 V, and corners with 1 Ti (Ti–C–Ti 180°) and 8 V. Through its 3 C and 3 S, each V shares a face with 1 V, edges with 4 Ti and 5 V, and corners with 4 Ti and 5 V (V–C/S–V 139 to 180°).", "The formation energy is relative to ω-Ti (lower in r²SCAN than its usual form), bcc V, graphite and orthorhombic S₈.", "The magnetic order is undecided, since the lowest states are too close to rank with confidence. Only some starts reach its moments, and DFT often gives such a metal moments that the real one lacks, so this one's may not be real."]}, "run_times": {"relaxation_and_ground_state": ["The learned potential PET-OMat, first guess at the structure, which DFT may not use (24 atoms): 9 s on 4 vCPUs (AMD EPYC).", "r²SCAN single point, 59 runs: from 6 s (24 atoms, 192 k-points, light settings) to 4.2 min (24 atoms, 192 k-points, spin-polarised, light settings) on 16 vCPUs, summing to 77 min.", "r²SCAN relaxation, 4 runs (24 atoms): from 17 s (144 k-points, 6 steps) to 3.2 min (144 k-points, spin-polarised, 7 steps) on 16 vCPUs, summing to 4.4 min.", "r²SCAN single point with band energies (24 atoms, 324 k-points, bands at 219 k-points, spin-polarised): 4.2 min on 16 vCPUs (Intel Xeon).", "Together these used 23 vCPU-hours."]}}